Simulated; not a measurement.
{"formula": "InGa3N4", "space_group": "Cm", "property": "Seebeck coefficient against doping and temperature", "of": {"carriers": "electrons"}, "method": {"name": "Boltzmann equation at a constant relaxation time, on HSE06's bands with spin–orbit coupling, as our own script fitted them to its levels and r²SCAN's", "program": "The DFT code and BoltzTraP2 26.3.1"}, "notes": ["BoltzTraP2 interpolated the bands from 256 k-points that symmetry leaves distinct, and misses further points near the edges by about 1 meV.", "Each mass is that of one parabolic band with as many electrons and the same conductivity or Seebeck coefficient.", "The values without an axis are for grains of all orientations side by side. In so low a symmetry the axes are the conductivity's principal ones, which are found anew at each doping and temperature.", "While one sign of carrier conducts, the coefficient depends on how the relaxation time changes with energy, and not on its length. The second set of values has scattering in proportion to the density of states, which in doped crystals missed measurements by more, nearly always falling short, and sometimes had the wrong sign.", "The highest power factor is sought among the dopings of 10¹⁷ to 10²¹ per cm³ that give the coefficient the carriers' own sign, and leave the Fermi level within 0.5 eV of the gap.", "Doping only moves the Fermi level in the static crystal's bands, which is crude at 10²¹ per cm³. Phonon drag and polarons are left out, and whether the crystal can be so doped or so heated isn't calculated.", "The remaining notes are on the crystal's structure and ground state.", "The gap in r²SCAN is typically 20 to 30% too narrow, by our tests."], "caution": "Some of these results are doubtful; see the notes after them.", "values": {"net_doping_per_cm3": [1e+18, 1e+19, 1e+20, 1e+21], "seebeck_coefficient_microvolt_per_K": {"300 K": [-268, -103, -27, null], "600 K": [-358, -173, -53, null], "900 K": [-413, -222, -79, null]}, "seebeck_coefficient_with_scattering_by_density_of_states_microvolt_per_K": {"300 K": [-219, -68, -11, null], "600 K": [-305, -126, -23, null], "900 K": [-357, -169, -37, null]}, "seebeck_coefficient_by_axis_microvolt_per_K": {"best conducting": {"300 K": [-268, -103, -27, null], "600 K": [-358, -173, -53, null], "900 K": [-413, -222, -79, null]}, "second": {"300 K": [-267, -102, -27, null], "600 K": [-357, -173, -53, null], "900 K": [-413, -222, -79, null]}, "third": {"300 K": [-268, -103, -27, null], "600 K": [-358, -173, -53, null], "900 K": [-412, -222, -78, null]}}, "conductivity_over_relaxation_time_1e18_per_ohm_m_s": {"300 K": [0.16, 1.5, 12, null], "600 K": [0.15, 1.5, 12, null], "900 K": [0.14, 1.4, 12, null]}, "conductivity_over_relaxation_time_by_axis_1e18_per_ohm_m_s": {"best conducting": {"300 K": [0.17, 1.6, 13, null], "600 K": [0.16, 1.6, 13, null], "900 K": [0.15, 1.5, 13, null]}, "second": {"300 K": [0.16, 1.5, 12, null], "600 K": [0.15, 1.4, 12, null], "900 K": [0.14, 1.4, 11, null]}, "third": {"300 K": [0.15, 1.5, 12, null], "600 K": [0.15, 1.4, 12, null], "900 K": [0.14, 1.3, 11, null]}}, "fermi_level_above_the_conduction_band_bottom_eV": {"300 K": [-0.01, 0.09, 0.4, null], "600 K": [-0.08, 0.07, 0.39, null], "900 K": [-0.18, 0.03, 0.38, null]}, "conductivity_mass_in_electron_masses": {"300 K": [0.18, 0.18, 0.23, null], "600 K": [0.19, 0.19, 0.23, null], "900 K": [0.2, 0.2, 0.24, null]}, "seebeck_mass_in_electron_masses": {"300 K": [0.17, 0.17, 0.19, null], "600 K": [0.17, 0.18, 0.19, null], "900 K": [0.18, 0.18, 0.2, null]}, "highest_power_factor_over_relaxation_time_1e10_W_per_m_K2_s": {"300 K": 1.7, "600 K": 4.6, "900 K": 8.2}, "doping_at_that_power_factor_per_cm3": {"300 K": 6e+18, "600 K": 2e+19, "900 K": 3e+19}, "seebeck_coefficient_at_that_power_factor_microvolt_per_K": {"300 K": -135, "600 K": -134, "900 K": -135}, "gap_of_these_bands_eV": 2.19}, "structure": {"cell": {"a": 12.063, "b": 3.266, "c": 5.681, "beta": 117.8}, "sites": [["In", "2a", 0, 0, 0], ["Ga", "2a", 0.2459, 0, 0.5812], ["Ga", "2a", 0.4981, 0, 0.5038], ["Ga", "2a", 0.7542, 0, 0.0913], ["N", "2a", 0.1994, 0, 0.1997], ["N", "2a", 0.4265, 0, 0.7427], ["N", "2a", 0.6864, 0, 0.6925], ["N", "2a", 0.9374, 0, 0.2919]], "relaxed_in": "r²SCAN", "starting_structure": "an ordered model of a disordered alloy, made by putting other elements into a structure from the Materials Project or the Crystallography Open Database and relaxing it with the learned potential PET-OMat"}, "ground_state": {"method": "r²SCAN", "program": "dft", "energy_above_hull_meV_per_atom": 55, "magnetic_order": "none"}, "notes_on_the_results": {"notes": ["The bands are r²SCAN's, corrected by a fit to HSE06's own levels at 66 k-points. Near the edges the fit misses a point that is left out of it by about 2 meV, on average.", "The bands have a gap of 2.19 eV, against a gap of 1.39 eV in r²SCAN with spin–orbit coupling.", "Within 0.3 eV of their bottom, the conduction bands have minima at Γ (one valley).", "A null Seebeck coefficient at one doping is where the Fermi level would lie over 0.5 eV beyond the gap, which wasn't calculated."], "on_the_method": {"known_error": "In our only tests with gaps over 1 eV in r²SCAN, on three oxides and TiCoSb, whose gaps reach 2.2 eV, it fell short of all 14 measured coefficients, typically by a third."}}, "run_times": {"this_property": ["r²SCAN+SOC single point with band energies, 5 runs (8 atoms, 96 k-points): from 9 s (bands at 18 k-points) to 19 s (bands at 137 k-points) on 16 vCPUs (AMD EPYC), summing to 68 s.", "r²SCAN+SOC single point with band energies (8 atoms, 96 k-points, bands at 5 k-points): 15 s on 4 vCPUs (AMD EPYC).", "Gaussian-process model of a hybrid's correction to the bands, 3 runs: 2 to 3 s each on 4 vCPUs (AMD EPYC), summing to 8 s.", "HSE06+SOC single point with band energies, 2 runs (8 atoms, 48 k-points, light settings): 94 s (bands at 20 k-points) and 97 s (bands at 28 k-points) on 16 vCPUs.", "BoltzTraP2, band interpolation and Boltzmann transport (8 atoms, 12 bands, 256 irreducible k-points): 32 s on 4 vCPUs (Intel Xeon).", "BoltzTraP2, band interpolation and search for valleys (8 atoms, 12 bands, 256 irreducible k-points): 28 s on 4 vCPUs (Intel Xeon).", "Together these used 75 vCPU-minutes."]}}